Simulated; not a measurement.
{"formula": "BaRh2GeP", "space_group": "I4mm", "property": "surface energy and work function", "of": {"face": "(1 0 1)", "terminations": ["P, with Rh at 0.34 Å beneath it as cut", "Ge, with Rh at 0.42 Å beneath it as cut"]}, "method": {"name": "r²SCAN on a slab", "program": "dft", "known_error": "In our r²SCAN tests, work functions were 0.2 eV too low on average and up to 0.7 (37 faces of 16 crystals), and five elements' mean surface energies within 21% of measurement; compounds' are untested."}, "notes": ["The surface stress is rough: in our test on one face of a metal, it went from 0.8 to 1.9 N/m with the mesh and the thickness.", "The slab's two sides differ, so its energy and stress are their means, and any pair of numbers is in the order of the terminations.", "The slab is bare and stoichiometric. A learned potential (PET-OMat) chose its cut and starting positions, from which r²SCAN relaxed it, with its middle held. A reconstruction may have been missed, and no other thickness was tried."], "caution": "Some of these results are doubtful; see the notes after them.", "values": {"mean_surface_energy_J_per_m2": 1.17, "work_function_eV": [4.24, 4.15], "mean_tensile_surface_stress_averaged_over_directions_N_per_m": 0.9, "outer_atoms_move_out_from_slab_middle_A": [{"P": -0.02}, {"Ge": 0.05}]}, "structure": {"cell": {"a": 4.014, "c": 12.941}, "sites": [["Ba", "2a", 0, 0, 0], ["Rh", "4b", 0, 0.5, 0.2368], ["Ge", "2a", 0, 0, 0.3461], ["P", "2a", 0, 0, 0.6482]], "relaxed_in": "r²SCAN", "starting_structure": "a calculated one from the Open Quantum Materials Database", "slab": {"atoms": 20, "thickness_A": 15.3, "surface_cell": {"a": 4.01, "b": 7.07, "gamma": 106.5}}}, "ground_state": {"method": "r²SCAN", "program": "dft", "energy_above_hull_meV_per_atom": 0, "magnetic_order": "none"}, "notes_on_the_results": {"notes": ["Those differ slightly, which adds to the error of any difference between the runs, and can by itself fail a check.", "The cut breaks 7.4 Ba–Ge (3.47 Å), 7.4 Ba–P (3.43 Å), 7.4 Rh–Rh (2.84 Å), 3.7 Rh–Ge (2.46 Å) and 3.7 Rh–P (2.31 Å) bonds per nm², for the two new faces together.", "Another cut of this face gives 1.16 J/m², as the mean of its two sides."]}, "run_times": {"this_property": ["The learned potential PET-OMat, first guess at the structure, which DFT may not use (5 atoms): 29 s on 4 vCPUs (AMD EPYC).", "The learned potential PET-OMat, screening and relaxations of candidate slabs, 3 runs (at most 112 atoms): from 34 s (1 face) to 2.0 min (12 faces) on 16 vCPUs (AMD EPYC), summing to 3.5 min.", "r²SCAN relaxation in a fixed cell (20 atoms, 49 k-points, cell with vacuum, 3 steps): 57 s on 16 vCPUs (AMD EPYC).", "r²SCAN single point (20 atoms, 100 k-points, cell with vacuum): 39 s on 16 vCPUs (AMD EPYC).", "r²SCAN single point, 5 runs: from 38 s (10 atoms, 952 k-points) to 67 s (40 atoms, 56 k-points, cell with vacuum) on 16 vCPUs, summing to 4.4 min.", "r²SCAN single point, 2 runs (5 atoms): 1.9 min (1,904 k-points) and 1.9 min (1,932 k-points) on 4 vCPUs (Intel Xeon).", "r²SCAN relaxation in a fixed cell, 3 runs (cell with vacuum): from 36 s (20 atoms, 81 k-points, 5 steps) to 7.5 min (40 atoms, 30 k-points, 10 steps) on 16 vCPUs, summing to 9.0 min.", "Together these used 5.2 vCPU-hours.", "These runs were for 4 cuts of its faces together."]}}